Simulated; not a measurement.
{"what": "The least recoil energy that knocks HfF₂ off a surface, as in sputtering and in the ion step of plasma atomic layer etching", "surface": "a rearranged form of fluorinated monoclinic HfO₂(-111), with F, then modified (O replaced by 2 F: 4 in the cell, or 3.1 per nm²)", "kick": "It's given to the group HfF₂, led by its Hf, along the outward normal. All its atoms get the same velocity, whereas a real collision usually hits one. Of a recoil of the Hf alone, only 82% would be the motion of the group as a whole, so its threshold could be quite different.", "series": "Other records change the material, its ending, the modifier, its coverage, the kicked atoms or the angle.", "method": "Born–Oppenheimer molecular dynamics in plane-wave PAW DFT, with r²SCAN in VASP, a cutoff of 400 eV and no dipole correction. It has Γ alone, Gaussian smearing of 0.08 eV, whose free energy it follows, and the PAW files F, Hf_pv and O.", "search": "The kicked atoms are given one common velocity, and the rest start still, at 0 K. Velocity Verlet moves them on VASP's forces, with no thermostat and a time step that keeps each move under about 0.1 Å. As bonds stretch, the electrons are solved again from spin-polarised starts, and a lower state is taken. A trial near the threshold then goes back to about where that state became the lower. The energy that it still gains is added to the outward motion of the kicked atoms and their ligands. A trial ends once the leading atom has turned back, or has come clear, with whatever it carries, by 2.5 Å more than the covalent radii's sum and at least 4 Å, or by 0.8 Å less once it's over the whole slab and pulled by under 0.2 eV/Å. One that does neither in 1.6 ps or 700 steps, or that nears the slab's next image, counts as not leaving. One that is clear counts as leaving if it has energy to spare. That is its kinetic energy along the normal, less the binding that remains and the numerical drift of the total energy, of which a hot molecule, or one with atoms that weren't kicked, is charged only its rise's share. The binding comes from the slab and the fragment calculated apart, each neutral and as it stands. Kicks are tried until one that takes it off and one that doesn't lie within 6%. That assumes that a stronger kick never does less, which can fail where the atom runs into others or can take them with it. Where that seemed likely, a weaker kick was tried too.", "limits": "This is one site and one direction, and counts only the first flight. What leaves is taken to be neutral, and the electrons stay in their lowest state that was found. Their total spin is free to change, which a real flight may be too quick for, and would then cost more. There are no vibrations, which would spread the threshold, and no spin–orbit coupling, which would lower it for a heavy open-shell atom. It isn't the ion energy at which sputtering begins, since an ion passes on only part of its energy, and that has to be turned outwards.", "check_against_measurements": "Three thresholds in r²SCAN were checked against electron-beam damage. A threshold's largest part is the energy to free an atom, which was checked by 24 elements' cohesive energies, without zero-point or spin–orbit terms. In r²SCAN those are a mean of 0.36 eV (6%) off, and the differences between elements 0.51 eV (25%), of which 94% have the right sign. The three thresholds meet the marks that were set beforehand, and those differences miss theirs, of 20%. Neither check has a surface of this sort, so it's unchecked.", "slab": "Hf₃₆F₅₆O₄₄, over 131 Å². The slab was cut from the bulk crystal, with 3 trilayers, of which the lowest is held. Some of the top layer's O were each exchanged for two F, at places that were sought with the learned potential PET-MAD and ranked in r²SCAN+rVV10. That layer is an oxyfluoride, with about a quarter of the F below the surface. Its back has the same ending, which is held too. All that, and any count in its name, describes the surface as it was first made. A further search with nothing added, on learned potentials and then in DFT, found a rearranged form, which is the start here. Its energy against the first, in eV a cell, is -1.99 in r²SCAN+rVV10, -4.45 in RPBE and -2.62 in rev-vdW-DF2. Back bonds broken: 9 Hf–O and 16 Hf–F. New ones: 8 Hf–F and 11 Hf–O. Some F has gone into the slab, down to 4.9 Å under its top cation. A real surface needn't have this form. The modified layer is the lowest, in r²SCAN+rVV10 in our DFT code, of those that learned potentials proposed after 6,985 trial structures. A plasma leaves a layer that is less ordered, and often thicker. Its lattice is r²SCAN+rVV10's, from our DFT code. Its free atoms were relaxed in r²SCAN in VASP, to a largest force of 0.03 eV/Å.", "threshold_in_r²SCAN": {"eV": 4.24, "between_eV": [4.15, 4.32], "found": "where the spare energy vanishes, by interpolation", "the_Hf_leaves_just_above_it_as": "HfF₄"}, "the_kicked_atoms": {"about": "In r²SCAN, before the kick. Bonds are judged by distance, up to 1.25 times the covalent radii's sum, but none is counted between a compound's cations, and only one for an H on a non-metal. Bader's charges scatter by about 0.1 e between like atoms.", "kicked_mass_Da": 216.5, "depth_of_the_Hf_under_the_highest_atom_Å": 1.21, "bonds_to_the_rest_Å": {"Hf–F": [2.06, 2.08, 2.09, 2.16]}, "bonds_within_the_group_Å": {"Hf–F": [1.87, 1.87]}, "Bader_charges_e": {"the_kicked_Hf": 2.77, "the_whole_group": 1.47, "mean_of_the_atoms_that_hold_it": {"F": -0.74}}, "the_slab's_gap_on_these_k_points_eV": 5.08}, "frozen_removal_energy": {"about": "The energy to take the kicked atoms far away with every atom frozen, theirs and the slab's, as single points on the r²SCAN structure. The slab and the free atoms are each neutral, and each the lowest that a few starting spins led to. The other methods start from r²SCAN's electronic states, and only rVV10 has long-range dispersion. Nothing relaxes, so it's more than a desorption energy.", "eV": {"r²SCAN": 15.73, "r²SCAN+rVV10": 15.97, "PBEsol": 15.04, "RPBE": 13.66, "HSE06": 16.1}, "the_methods": "agree that it costs energy", "spread_eV": 2.44, "spread_%_of_r²SCAN's": 15.5, "moments_in_r²SCAN_μB": {"free HfF₂": 0, "the slab that is left": 2.0}}, "trials_in_r²SCAN": [{"kick_eV": 3.528, "outcome": "the Hf turned back", "after_fs": 344, "steps_calculated": 116, "highest_rise_of_the_group's_centre_Å": 1.73, "drift_of_the_total_energy_%_of_the_kick": 9.4}, {"kick_eV": 3.83, "outcome": "the Hf turned back", "after_fs": 1157, "steps_calculated": 387, "highest_rise_of_the_group's_centre_Å": 3.18, "drift_of_the_total_energy_%_of_the_kick": 29.9}, {"kick_eV": 4.15, "outcome": "HfF₄ comes clear, but would fall back", "after_fs": 911, "steps_calculated": 305, "highest_rise_of_the_group's_centre_Å": 4.65, "binding_that_remains_eV": 0.06, "spare_eV": -0.12, "drift_of_the_total_energy_%_of_the_kick": 23.7}, {"kick_eV": 4.32, "outcome": "HfF₄ leaves", "after_fs": 608, "steps_calculated": 204, "highest_rise_of_the_group's_centre_Å": 4.18, "binding_that_remains_eV": 0.06, "drift_of_the_total_energy_%_of_the_kick": 14.4}, {"kick_eV": 4.497, "outcome": "HfF₄ leaves", "after_fs": 446, "steps_calculated": 150, "highest_rise_of_the_group's_centre_Å": 3.62, "binding_that_remains_eV": 0.07, "spare_eV": 0.2, "drift_of_the_total_energy_%_of_the_kick": 12.0}, {"kick_eV": 5.281, "outcome": "HfF₄ leaves", "after_fs": 326, "steps_calculated": 110, "highest_rise_of_the_group's_centre_Å": 3.4, "binding_that_remains_eV": 0.04, "spare_eV": 0.59, "drift_of_the_total_energy_%_of_the_kick": 8.4}, {"kick_eV": 6.542, "outcome": "HfF₄ leaves", "after_fs": 294, "steps_calculated": 100, "highest_rise_of_the_group's_centre_Å": 3.75, "binding_that_remains_eV": 0.04, "spare_eV": 1.11, "drift_of_the_total_energy_%_of_the_kick": 6.7}, {"kick_eV": 7.281, "outcome": "HfF₄ leaves", "after_fs": 280, "steps_calculated": 96, "highest_rise_of_the_group's_centre_Å": 3.82, "binding_that_remains_eV": 0.06, "spare_eV": 1.25, "drift_of_the_total_energy_%_of_the_kick": 6.6}, {"kick_eV": 8.171, "outcome": "HfF₄ leaves", "after_fs": 280, "steps_calculated": 98, "highest_rise_of_the_group's_centre_Å": 4.03, "binding_that_remains_eV": 0.07, "spare_eV": 1.29, "drift_of_the_total_energy_%_of_the_kick": 7.4}, {"kick_eV": 8.62, "outcome": "HfF₄ leaves", "after_fs": 315, "steps_calculated": 114, "highest_rise_of_the_group's_centre_Å": 4.24, "binding_that_remains_eV": 0.01, "spare_eV": 0.85, "drift_of_the_total_energy_%_of_the_kick": 7.8}, {"kick_eV": 13.4, "outcome": "HfF₄ leaves", "after_fs": 185, "steps_calculated": 73, "highest_rise_of_the_group's_centre_Å": 4.31, "kinetic_energy_along_the_normal_eV": 5.48, "binding_that_remains_eV": 0.07, "spare_eV": 5.14, "drift_of_the_total_energy_%_of_the_kick": 3.1}, {"kick_eV": 22.33, "outcome": "HfF₃ leaves", "after_fs": 152, "steps_calculated": 71, "highest_rise_of_the_group's_centre_Å": 5.42, "kinetic_energy_along_the_normal_eV": 12.85, "binding_that_remains_eV": 2.78, "spare_eV": 9.83, "drift_of_the_total_energy_%_of_the_kick": 1.2}], "the_slowest_flight_that_left": {"about": "In r²SCAN, after the kick of 4.32 eV. The rise, the kinetic energy and the pull are along the normal, for the centre of mass of the kicked atoms with any ligands that hung on them, less any that have broken away. Their moment is that within the PAW spheres, which hold only part of it.", "columns": ["fs", "rise_Å", "kinetic_energy_eV", "the_cell's_potential_energy_eV", "pull_back_eV_per_Å", "moment_μB"], "rows": [[29.04, 0.53, 2.84, 1.19, 4.27, 0.0], [68.04, 1.01, 0.91, 2.27, 2.72, 0.0], [128.04, 1.51, 0.71, 2.99, 1.76, 0.0], [197.04, 2.0, 0.37, 3.18, 1.88, 0.0], [281.03, 2.5, 0.5, 3.14, -0.23, 0.0], [371.03, 3.0, 3.62, -2.92, 0.0], [476.03, 3.5, 0.23, 3.67, -2.27, 0.0], [575.03, 4.01, 0.29, 3.65, -1.26, 0.0]], "hardest_pull_eV_per_Å": 4.47, "at_a_rise_of_Å": 0.62, "as_HfF₄_comes_clear": {"angle_from_the_normal_deg": 23, "kinetic_energy_of_its_sideways_motion_eV": 0.05, "kinetic_energy_of_its_rotation_and_vibration_eV": 0.28, "kinetic_energy_of_the_slab_eV": 0.59, "largest_move_of_an_atom_of_the_slab_Å": 1.31}}, "tests_of_the_method": {"The frozen removal energy in r²SCAN on a shifted 2×2 mesh": {"eV": 15.73, "difference_eV": 0.0, "difference_%": 0.0}}, "structure": {"about": "In Å, with atoms counted from 0.", "cell": [[11.87, 0.0, 0.0], [-4.945, 11.033, 0.0], [0.0, 0.0, 27.5]], "symbols": ["F", "F", "F", "F", "F", "F", "F", "F", "F", "F", "F", "F", "F", "F", "F", "F", "F", "F", "Hf", "Hf", "Hf", "O", "O", "O", "Hf", "Hf", "Hf", "Hf", "Hf", "Hf", "F", "F", "F", "Hf", "Hf", "Hf", "F", "F", "F", "O", "O", "O", "O", "O", "O", "O", "O", "O", "O", "O", "O", "O", "O", "O", "O", "O", "O", "Hf", "Hf", "Hf", "O", "O", "O", "Hf", "Hf", "Hf", "Hf", "Hf", "Hf", "O", "O", "O", "Hf", "Hf", "Hf", "O", "O", "O", "O", "O", "O", "O", "O", "O", "O", "O", "O", "F", "Hf", "Hf", "Hf", "F", "Hf", "Hf", "Hf", "Hf", "Hf", "Hf", "O", "Hf", "Hf", "Hf", "F", "O", "F", "O", "F", "F", "F", "F", "F", "O", "F", "F", "F", "F", "F", "F", "F", "F", "F", "F", "F", "F", "O", "F", "F", "F", "F", "F", "F", "F", "F", "F", "F", "F"], "positions": [[-1.868, 9.308, 2.0], [3.736, 5.632, 2.0], [9.338, 1.95, 2.002], [0.893, 5.012, 2.549], [6.496, 1.331, 2.55], [7.156, 8.689, 2.55], [2.478, 2.904, 2.79], [3.136, 10.257, 2.793], [8.741, 6.584, 2.793], [-0.059, 2.375, 2.91], [6.208, 6.051, 2.912], [0.603, 9.726, 2.913], [7.902, 3.656, 3.112], [2.297, 7.333, 3.113], [-3.308, 11.009, 3.113], [10.588, 0.273, 3.436], [4.982, 3.952, 3.436], [-0.624, 7.63, 3.437], [-1.566, 9.832, 3.786], [9.644, 2.478, 3.787], [4.039, 6.155, 3.787], [4.238, 0.622, 3.831], [-1.368, 4.301, 3.831], [4.898, 7.978, 3.832], [0.721, 3.875, 4.045], [6.986, 7.552, 4.046], [6.326, 0.195, 4.047], [3.796, 2.488, 4.232], [4.457, 9.844, 4.234], [-1.809, 6.166, 4.234], [2.743, 4.551, 4.499], [8.348, 0.873, 4.5], [-2.862, 8.229, 4.502], [1.144, 7.705, 4.713], [6.749, 4.027, 4.713], [0.484, 0.349, 4.714], [1.806, 2.053, 4.871], [8.072, 5.729, 4.874], [2.467, 9.407, 4.875], [5.873, 2.157, 4.941], [0.267, 5.835, 4.941], [6.533, 9.512, 4.942], [-0.677, 2.062, 5.205], [5.588, 5.74, 5.205], [-0.017, 9.419, 5.206], [8.494, 3.226, 5.455], [2.889, 6.904, 5.455], [-2.716, 10.583, 5.456], [4.46, 10.26, 6.17], [3.798, 2.885, 6.178], [-1.808, 6.57, 6.166], [6.615, 0.192, 6.526], [1.005, 3.829, 6.454], [7.236, 7.534, 6.51], [0.868, 7.613, 6.805], [0.235, 0.3, 6.783], [6.47, 3.931, 6.805], [5.538, 1.948, 7.057], [6.132, 9.328, 7.09], [-0.108, 5.633, 7.035], [4.22, 0.432, 7.26], [4.844, 7.765, 7.292], [-1.363, 4.075, 7.287], [0.367, 9.658, 7.358], [5.956, 5.979, 7.318], [-0.305, 2.281, 7.24], [-2.671, 10.839, 7.488], [2.904, 7.135, 7.505], [8.537, 3.511, 7.522], [-1.566, 9.031, 7.547], [9.639, 1.706, 7.544], [4.004, 5.318, 7.511], [8.38, 0.107, 7.775], [2.73, 3.785, 7.704], [-2.901, 7.51, 7.746], [2.443, 9.165, 8.082], [1.749, 1.858, 8.157], [8.018, 5.532, 8.028], [7.255, 1.964, 8.307], [-3.968, 9.325, 8.217], [1.582, 5.533, 8.236], [5.173, 10.283, 8.601], [0.42, 10.095, 9.358], [2.678, -0.134, 9.556], [8.888, 3.693, 9.611], [3.191, 7.091, 9.578], [-3.305, 7.419, 9.772], [0.718, 7.48, 9.821], [2.136, 9.024, 10.182], [7.814, 5.52, 10.151], [1.517, 1.552, 10.279], [6.355, 8.695, 10.52], [6.547, -0.047, 13.906], [5.132, 10.699, 10.609], [-7.229, 9.249, 14.284], [-3.475, 9.32, 10.599], [7.676, 2.074, 10.517], [1.751, 5.793, 10.585], [9.694, 1.633, 10.944], [-1.481, 3.548, 11.299], [4.887, 7.138, 10.878], [-0.646, 10.983, 10.92], [6.637, 6.168, 11.691], [0.227, 0.025, 10.376], [4.417, 2.831, 8.571], [5.961, 6.323, 9.344], [-0.272, 2.524, 9.34], [-1.211, 6.467, 8.538], [-1.451, 9.101, 11.148], [-3.825, 8.772, 12.365], [-0.125, 4.855, 10.336], [3.08, 11.085, 9.859], [-6.511, 10.435, 12.631], [-3.598, 3.429, 11.959], [1.415, 5.042, 12.282], [-2.382, 5.468, 11.333], [-1.306, 3.731, 13.141], [0.414, 2.535, 11.646], [6.507, 3.839, 10.22], [1.033, 9.896, 11.716], [-6.872, 7.735, 12.9], [-9.402, 12.093, 12.346], [-0.171, 11.527, 12.87], [2.063, 7.488, 11.727], [-7.841, 9.0, 10.848], [3.781, 5.502, 11.334], [3.426, 1.891, 10.889], [-5.626, 9.719, 15.131], [-2.696, 11.14, 11.854], [2.25, 3.784, 9.835], [5.742, 1.366, 10.508], [6.319, 1.419, 15.04], [-8.373, 10.837, 14.934], [-7.91, 7.999, 15.497], [5.563, -1.392, 14.756], [-8.991, 9.472, 13.178]], "held_atoms": [0, 1, 2, 3, 4, 5, 6, 7, 8, 9, 10, 11, 12, 13, 14, 15, 16, 17, 18, 19, 20, 21, 22, 23, 24, 25, 26, 27, 28, 29, 30, 31, 32, 33, 34, 35, 36, 37, 38, 39, 40, 41, 42, 43, 44, 45, 46, 47], "kicked_atoms": [94, 127, 133], "direction_of_the_kick": [0, 0, 1], "moves_of_over_0.2_Å_by_the_end_of_the_trial_at_4.32_eV": {"Hf 92": [-0.11, 0.21, -0.11], "Hf 93": [-0.04, 0.08, 0.18], "Hf 94": [-0.65, -0.58, 4.17], "O 98": [-0.17, 0.11, 0.05], "F 112": [0.42, 0.17, -0.1], "F 113": [-0.23, 0.41, -0.21], "F 115": [0.08, 0.1, -0.21], "F 116": [-0.21, 0.16, -0.12], "F 118": [-0.09, 0.04, -0.3], "F 119": [0.11, 0.15, 0.09], "F 120": [0.25, -0.3, 4.57], "F 121": [-0.28, 0.48, 0.01], "F 122": [-0.14, 0.14, -0.04], "F 127": [-1.69, 0.17, 4.59], "F 131": [-0.17, 0.17, -0.07], "F 132": [-0.27, -1.26, 2.12], "F 133": [-1.16, -0.43, 3.87], "F 135": [0.4, 1.15, 0.48]}}, "run_times": ["r²SCAN relaxation in VASP (136 atoms): 901 s on 32 vCPUs (AMD EPYC).", "single point in VASP (r²SCAN), 14 runs (131 to 136 atoms): 321 to 2,029 s each on 32 vCPUs (AMD EPYC, Intel Xeon).", "single points of a free atom or molecule in VASP, in several spin states (r²SCAN), 11 runs (3 to 5 atoms): 191 to 614 s each on 16 vCPUs (AMD EPYC, Intel Xeon).", "a leg of a r²SCAN trajectory in VASP, 52 runs (136 atoms): 392 to 5,306 s each on 32 vCPUs (AMD EPYC, Intel Xeon).", "single points in VASP (r²SCAN, r²SCAN+rVV10, PBEsol, RPBE), 2 runs (133 to 136 atoms): 371 to 1,405 s each on 32 vCPUs (AMD EPYC, Intel Xeon).", "single points of a free atom or molecule in VASP, in several spin states (r²SCAN, r²SCAN+rVV10, PBEsol, RPBE) (3 atoms): 335 s on 16 vCPUs (Intel Xeon).", "r²SCAN single point in VASP, with Bader's charges by critic2 (136 atoms): 279 s on 32 vCPUs (Intel Xeon).", "single points in VASP (r²SCAN, HSE06), 2 runs (133 to 136 atoms): 1,694 to 10,410 s each on 32 vCPUs (AMD EPYC).", "single points of a free atom or molecule in VASP, in several spin states (r²SCAN, HSE06) (3 atoms): 246 s on 16 vCPUs (Intel Xeon)."]}